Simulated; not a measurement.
{"formula": "C6H12O4·H2O", "space_group": "C2", "property": "orbital make-up of the electronic states", "method": {"name": "r²SCAN+rVV10, with Löwdin's projections of the states", "program": "our DFT code", "known_error": "In our tests on 61 crystals, our DFT code and VASP agreed within 0.05 eV on a centre and 1 point on a share nine times in ten, but another choice of orbitals often changes a share by 10 to 60% of itself, and typically moves a centre by 0.1 eV, or by 0.3 for an early metal's d and 0.7 for a metal's p."}, "notes": ["Our DFT code projects the states on free atoms' orbitals, made orthogonal by Löwdin's method, and our own script averages over energy, so counts and shares are approximate.", "A shell's centre is the mean energy of the middle 80% of its filled states, over all its element's atoms, and its marks are the means around their 10% and 90% points. Its count includes its share of the bonds, so a formally empty shell has one too.", "What a shell has below the lowest energy that is counted, as in the 2s bands of N, O and F, is left out, so its count can be short.", "Energies are from the valence-band top, and states are counted down to −12 eV. A shell may have gaps between its marks, so its centre is a mean and needn't be a level. Weight in a distant band can pull a mark far out, and the centre too.", "The shares of the highest filled and the lowest empty state are means over any states that are degenerate with them. Those within 0.3 eV can differ, since a flatter band nearby can outweigh that state.", "The rest of the states lies in shells that aren't named, such as most elements' outer s, or in no orbital, as between the atoms.", "The remaining notes are on the crystal's structure and ground state.", "In a crystal of molecules, the gap in r²SCAN+rVV10 was typically 35 to 45% narrower than by G₀W₀ in our tests."], "caution": "The crystal's structure or ground state is in some doubt; see the notes after the results.", "values": {"filled_shells": {"C 2p": {"electrons_per_atom": 2.7, "centre_eV": -4.61, "lower_mark_eV": -8.5, "upper_mark_eV": -1.2}, "H 1s": {"electrons_per_atom": 0.6, "centre_eV": -5.14, "lower_mark_eV": -9.0, "upper_mark_eV": -1.3}, "O 2p": {"electrons_per_atom": 4.8, "centre_eV": -3.61, "lower_mark_eV": -7.9, "upper_mark_eV": -0.5}}, "shares_within_0.3_eV_of_the_valence_band_top_percent": {"O 2p": 63, "C 2p": 24, "H 1s": 10, "the rest": 3}, "shares_within_0.3_eV_of_the_conduction_band_bottom_percent": {"H 1s": 45, "C 2p": 15, "O 2p": 3, "the rest": 37}, "shares_of_the_highest_filled_state_percent": {"O 2p": 60, "C 2p": 28, "H 1s": 10, "the rest": 2}, "shares_of_the_lowest_empty_state_percent": {"H 1s": 48, "C 2p": 15, "O 2p": 2, "the rest": 35}}, "structure": {"cell": {"a": 10.473, "b": 7.233, "c": 5.047, "beta": 103.13}, "sites": [["C", "4c", 0.0741, 0, 0.524], ["C", "4c", 0.0752, 0.6498, 0.5314], ["C", "4c", 0.1305, 0.8257, 0.6772], ["H", "4c", 0.0443, 0.2661, 0.8891], ["H", "4c", 0.0813, 0.5245, 0.1862], ["H", "4c", 0.1001, 0.0055, 0.3246], ["H", "4c", 0.1112, 0.5292, 0.6589], ["H", "4c", 0.1079, 0.8271, 0.8784], ["H", "4c", 0.22, 0.1596, 0.7018], ["H", "4c", 0.2373, 0.8252, 0.7072], ["O", "2a", 0, 0.3455, 0], ["O", "4c", 0.1181, 0.638, 0.2825], ["O", "4c", 0.1236, 0.1614, 0.6754]], "relaxed_in": "r²SCAN+rVV10", "starting_structure": "a measured one from the Crystallography Open Database"}, "ground_state": {"method": "r²SCAN+rVV10", "program": "our DFT code", "energy_above_hull_meV_per_atom": 123, "magnetic_order": "none"}, "notes_on_the_results": {"notes": ["The remaining notes are on the crystal's structure and ground state.", "Its volume ends 6% smaller than in the measured structure from which it began. The calculation leaves out thermal and zero-point expansion.", "Learned potentials relaxed some other structures of this formula and put them higher, and DFT didn't calculate them, so one may still be lower."]}, "run_times": {"this_property": ["Our DFT code, r²SCAN+rVV10 single point with density of states (25 atoms, 5×5×5 k-mesh, 1,100-point k-mesh for the density of states): 38 s on 16 vCPUs (AMD EPYC)."]}}